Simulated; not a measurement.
{"formula": "Cu3Ga3SiSe8", "space_group": "P-4", "property": "relaxed structure and formation energy", "method": {"name": "r²SCAN", "program": "dft", "known_error": "On compounds other than oxides and halides in our tests, it missed measured formation enthalpies by 0.06 eV per atom and volumes by 1.6% on average. Its competing phases and elements may have used any of our builds. Put on one zero, their energies agreed within 0.13 meV per atom in nine of ten, but about one magnetic run in fifty ended in another state."}, "notes": ["A learned potential took the relaxation's first steps, and DFT finished it. No distortion of lower symmetry was looked for, except any that an order of spins or orbitals brings, so the crystal may be unstable against one.", "The hull is built from a list of measured and predicted phases of these elements, in the same method. Most of those were relaxed by a learned potential and then loosely by DFT, which in a few left the potential's cell as it was.", "In our tests the cohesive energies of 22 transition metals missed by 0.4 eV per atom on average, and a compound carries its elements' errors in proportion.", "A label such as Cu1 counts that element's sites, in the structure's order.", "Our list of phases has no other structure of this formula, so none was compared.", "The relaxed crystal is itself among the listed phases, one from the Materials Project.", "r²SCAN puts Cu's and Ag's filled d levels too high, so such a compound's gap is typically 0.6 to 1.1 eV too narrow, and can close."], "structure": {"cell": {"a": 5.612, "c": 10.688}, "sites": [["Cu", "1a", 0, 0, 0], ["Cu", "2g", 0, 0.5, 0.2611], ["Ga", "1c", 0.5, 0.5, 0], ["Ga", "2g", 0, 0.5, 0.7418], ["Si", "1b", 0, 0, 0.5], ["Se", "4h", 0.2479, 0.2488, 0.3895], ["Se", "4h", 0.247, 0.7483, 0.1297]], "relaxed_in": "r²SCAN", "before_relaxation": {"source": "a calculated one from the Materials Project", "space_group": "P-4", "cell": {"a": 5.679, "c": 10.77}, "sites": [["Cu", "1a", 0, 0, 0], ["Cu", "2g", 0, 0.5, 0.2572], ["Ga", "1c", 0.5, 0.5, 0], ["Ga", "2g", 0, 0.5, 0.7411], ["Si", "1b", 0, 0, 0.5], ["Se", "4h", 0.245, 0.2497, 0.3894], ["Se", "4h", 0.2462, 0.7491, 0.129]]}}, "values": {"formation_energy_eV_per_atom": -0.559, "energy_above_hull_meV_per_atom": 6, "cohesive_energy_eV_per_atom": 3.57, "band_gap_eV": 1.21, "gap_is_direct": true, "least_direct_gap_eV": 1.21, "density_g_per_cm3": 5.23, "volume_Å3_per_atom": 22.44, "magnetic_order": "none", "dimensions_of_bonding": 3, "is_polar": false, "nearest_neighbours_Å": {"Si–Se": 2.3, "Cu–Se": 2.41, "Ga–Se": 2.42}, "neighbours": {"Cu1 and Cu2": "4 Se at 2.41 to 2.42 Å [CuSe₄ tetrahedron]", "Ga1 and Ga2": "4 Se at 2.42 to 2.43 Å [GaSe₄ tetrahedron]", "Si": "4 Se at 2.30 Å [SiSe₄ tetrahedron, angles 105 to 118°]", "Se1": "1 Si at 2.30 Å, 1 Cu at 2.41 Å and 1 Ga at 2.43 Å", "Se2": "2 Cu at 2.42 Å and 2 Ga at 2.42 and 2.43 Å"}, "shortest_distances_of_other_pairs_Å": {"Cu–Si": 3.79, "Ga–Si": 3.82, "Cu–Ga": 3.94, "Ga–Ga": 3.94, "Cu–Cu": 3.96}, "lowest_mixture_of_other_formulas": [{"formula": "CuGaSe2", "space_group": "I-42d", "share_of_atoms": 0.8, "formation_energy_eV_per_atom": -0.575, "structure_is_from": "the Materials Project"}, {"formula": "SiSe2", "space_group": "P2_1/c", "share_of_atoms": 0.2, "formation_energy_eV_per_atom": -0.526, "structure_is_by_analogy": true}], "energy_above_that_mixture_meV_per_atom": 6}, "notes_on_the_results": {"notes": ["Through its 4 Se, Cu1 shares corners with 4 Cu (Cu–Se–Cu 110°) and 8 Ga. Through its 4 Se, Cu2 shares corners with 2 Cu (Cu–Se–Cu 110°), 6 Ga and 2 Si. Through its 4 Se, Ga1 shares corners with 8 Cu and 4 Ga (Ga–Se–Ga 108°). Through its 4 Se, Ga2 shares corners with 6 Cu, 2 Ga (Ga–Se–Ga 108°) and 2 Si. Through its 4 Se, Si shares corners with 4 Cu and 4 Ga.", "The formation energy is relative to fcc Cu, α-Ga, diamond Si and trigonal Se.", "The SiSe₂ in the mixture lies 9 meV per atom below a measured form, which is in space group Ibam (COD 2107125).", "No moments survive from a start with parallel spins.", "The band gap is direct, at Γ."]}, "run_times": {"relaxation_and_ground_state": ["The learned potential PET-MAD, first guess at the structure, which DFT may not use (15 atoms): 10 s on 4 vCPUs (AMD EPYC).", "r²SCAN single point, 2 runs (15 atoms): 25 s (36 k-points, spin-polarised) and 28 s (128 k-points) on 4 vCPUs (AMD EPYC).", "r²SCAN relaxation (15 atoms, 36 k-points, 4 steps): 20 s on 4 vCPUs (AMD EPYC).", "r²SCAN single point with band energies (15 atoms, 36 k-points, bands at 50 k-points): 14 s on 16 vCPUs (AMD EPYC).", "r²SCAN single point with band energies (15 atoms, 36 k-points, bands at 3 k-points): 18 s on 4 vCPUs (AMD EPYC).", "Together these used 10 vCPU-minutes."]}}